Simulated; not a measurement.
{"material": "A free film of polar orthorhombic (Pca2₁) HfO2 with (111) faces, 5 layers of cations thick, in a 1×2 cell, at its crystal's own lattice, with 3 × (F⁻ added on the polarisation's positive face and O replaced by F on its negative one) in the cell", "series": ["A free film of polar orthorhombic (Pca2₁) HfO2 with (111) faces, 5 layers of cations thick, in a 1×2 cell, at its crystal's own lattice. What changes is what cancels the polarisation's bound charge.", "A free film of polar orthorhombic (Pca2₁) HfO2 with (111) faces, 5 layers of cations thick, in a 1×2 cell, at its crystal's own lattice, with n × (F⁻ added on the polarisation's positive face and O replaced by F on its negative one) in the cell. What changes is the number n.", "A free film of a compound in the phase polar orthorhombic (Pca2₁) with (111) faces, 5 layers of cations thick, in a 1×2 cell, at its crystal's own lattice, with 3 × (F⁻ added on the polarisation's positive face and O replaced by F on its negative one) in the cell. What changes is the compound."], "method": "Plane-wave PAW DFT in VASP 6.6.1, with static nuclei and a 600 eV cutoff, on a neutral periodic film of Hf40O77F6 with 14 Å of vacuum and a dipole correction. It was cut from the crystal's r²SCAN+rVV10 structure (indexed on a cell of 5.225, 5.015 and 5.038 Å at 90.0°, 90.0° and 90.0°), with a face of 7.108 × 14.484 Å at 60.8°. Energies are on a 1×1 k-mesh that is shifted off Γ. Levels are on a 2×1 one with Γ, which can miss a band's edge, and so are HSE06's energies, as differences from r²SCAN+rVV10's. One-shot HSE06 is HSE06's energy and levels on r²SCAN+rVV10's orbitals, without self-consistency. There is no vibrational energy, substrate or electrode. The learned potential PET-MAD, with an electrostatic term of ours, relaxed 1065 arrangements of a face on 1 cut of the crystal, with the inside held, and then 48 whole films. It also relaxed 1 start made from the forms that like films take at another thickness or strain, in a smaller cell or in a like compound. With steps from PET-MAD, r²SCAN+rVV10 relaxed 4 structures, and this is the lowest that keeps the phase. The others ended +0.05, +0.40 and +0.42 eV from it. No larger cell was searched, and no other phase unless this film or a like one fell into it. Its cations were cut only as they can be in the face's smallest cell. Every atom was free, with no symmetry. The other functionals' values are single points on that structure and on its crystal's. By our own marks, a film keeps its phase if at most a twentieth of its middle layers' bonds break, as few are new, and as vectors they lie within 0.35 Å of the crystal's on average. A bond that moves by over 1.2 Å counts as broken.", "known_errors": ["We have no measured energy for this sort of ending.", "The crystals' ionisation energies in HSE06, one-shot or self-consistent, against 9 from photoemission on oxides and GaN: 7% off on average (our mark is 10%), and 3 are too large in size; the changes between them are 71% off (mark 50%), and 24 of 27 go the right way. This missed our marks.", "A search with twice the effort, from another seed, found a lower form, by over 0.02 J/m², in 3 of 34 films with an ending or moved ions that keep their phase. The largest gain was 0.09 J/m², or 8% of their mean surface energy.", "The records give the forms so found, but a film with no such start may have missed as much.", "In PBEsol, Quantum ESPRESSO's energies for each area differ from VASP's by 1.1% on average, in 82 of our bare films.", "On average over the 348 of our bare HfO2 films that had both, one-shot HSE06 differs from self-consistent HSE06 by 0.3% in the energy for each area, +0.05 eV (+0.6%) in the ionisation energy and +0.13 eV (+2.5%) in the gap.", "Another code, our DFT code, with its own PAW files, puts the polar, antipolar and tetragonal crystals' r²SCAN+rVV10 energies over the monoclinic's within 2.1 meV per cation of VASP's, and within 3.5%."], "doubts": ["Some of these results are doubtful; see the notes after them."], "thickness_at_the_crystal's_density_nm": 1.47, "r²SCAN+rVV10_phase": "Of the 106 bonds that its middle has as cut, it has broken 0, and it has made 0 new. As vectors they lie 0.11 Å from the crystal's. The coordination there is 6.8. So it keeps its phase.", "energies": {"about": "The film's energy over that of its crystal and the gases, for the area of its two faces, so it's their mean. The cell takes up 6 HF and gives off 3 H2O, as free molecules at 0 K.", "excess_energy_J_per_m2": {"r²SCAN+rVV10": 0.923, "r²SCAN": 0.709, "PBEsol": 0.686, "LDA": 0.834, "one-shot HSE06": 0.666, "spread_as_percent_of_the_main_value": 28}, "the_compound's_usual_phase": "monoclinic (P2₁/c)", "the_film's_energy_over_that_phase's_crystal_and_the_gases_meV_per_cation": {"r²SCAN+rVV10": 303.6, "r²SCAN": 260.3, "PBEsol": 252.4, "LDA": 282.4, "one-shot HSE06": 258.5}, "its_own_crystal's_part_of_that_meV_per_cation": {"r²SCAN+rVV10": 44.8, "r²SCAN": 61.7, "PBEsol": 60.0, "LDA": 48.6, "one-shot HSE06": 71.9}, "energy_of_the_change_from_the_bare_film_eV": {"for": "each pair of charges", "r²SCAN+rVV10": -3.14, "r²SCAN": -2.965, "PBEsol": -2.751, "LDA": -3.12, "one-shot HSE06": -2.582, "methods_agree_on_the_sign": "yes"}}, "r²SCAN+rVV10_stress": {"about": "The film's stress beyond its crystal's, as the mean of its two faces. It's positive where a face would shrink, and x is along the cell's first axis.", "excess_stress_N_per_m": {"xx": 5.19, "yy": 3.57, "xy": -0.3}}, "r²SCAN+rVV10_polarisation": {"the_crystal's_bound_charge_by_formal_charges": "1.82 e on each face of the cell (33 μC/cm²), positive on the bottom", "opposite_charge_of_the_moved_ions_e": 3, "cations'_mean_shift_against_the_anions_along_x_y_and_the_normal_A": {"in_the_crystal": [0.204, -0.114, -0.168], "in_the_film's_middle": [0.225, -0.142, -0.241]}, "about_that_shift": "The film's is the crystal's, plus the mean change in each middle cation's offset from the centre of the 8 anions that are its nearest in the unstrained crystal. ", "that_shift_in_the_middle_along_the_crystal's_as_percent_of_it": 124}, "levels_eV": {"the_top's_vacuum_over_the_bottom's": {"r²SCAN+rVV10": -0.72, "r²SCAN": -0.72, "PBEsol": -0.64, "LDA": -0.63}, "about_the_edges": "Against the vacuum beside each face. The film's own edges are its last filled and first empty levels, wherever in the film they lie. The crystal's edges are those of the bulk, placed by the mean potential at the middle layers' cations, so they leave out surface states and confinement.", "the_film's_own_edges": {"r²SCAN+rVV10": {"top": {"ionisation_energy": 6.35, "electron_affinity": 2.08}, "bottom": {"ionisation_energy": 7.07, "electron_affinity": 2.8}, "gap": 4.27}, "one-shot HSE06": {"top": {"ionisation_energy": 7.09, "electron_affinity": 1.58}, "bottom": {"ionisation_energy": 7.81, "electron_affinity": 2.3}, "gap": 5.5}}, "the_crystal's_edges": {"r²SCAN+rVV10": {"top": {"ionisation_energy": 6.64, "electron_affinity": 1.66}, "bottom": {"ionisation_energy": 7.36, "electron_affinity": 2.38}, "gap": 4.98}, "one-shot HSE06": {"top": {"ionisation_energy": 7.39, "electron_affinity": 1.16}, "bottom": {"ionisation_energy": 8.11, "electron_affinity": 1.88}, "gap": 6.23}}, "change_in_the_crystal's_ionisation_energy_from_the_bare_film_as_the_faces'_mean": {"r²SCAN+rVV10": -0.4, "one-shot HSE06": -0.4, "methods_agree_on_the_sign": "yes"}}, "r²SCAN+rVV10_structure": {"about": "Coordinations are Hoppe's effective ones, with their weighted bond lengths. An anion's charge is Bader's, with its hydrogens'. A face's anions are those down to 1.2 Å under its outer layer of cations.", "space_group_within_0.05_A": "P1", "its_cut_leaves_two_like_faces": false, "the_crystal": {"coordination": 6.8, "bond_A": 2.131, "bader_charge_e": 2.67, "anions": ["8 O on 3 cations at 2.10 Å, -1.32 e", "8 O on 4 cations at 2.17 Å, -1.34 e"]}, "layers_of_cations_from_the_top": {"coordination": [6.0, 6.7, 6.8, 6.9, 5.9], "bond_A": [2.103, 2.129, 2.132, 2.151, 2.113], "bader_charge_e": [2.65, 2.66, 2.66, 2.66, 2.66]}, "spacings_between_them_A": [2.929, 2.931, 2.908, 2.906], "their_changes_from_the_crystal's_percent": [-0.3, -0.3, -1.1, -1.1], "each_face's_anions_and_any_foreign_ones_inside": {"top": ["3 F on 2 cations at 2.16 Å, -0.78 e", "1 O on 2 cations at 1.99 Å, -1.27 e", "8 O on 3 cations at 2.14 Å, -1.33 e", "4 O on 4 cations at 2.17 Å, -1.33 e"], "bottom": ["3 F on 2 cations at 2.15 Å, -0.77 e", "1 O on 2 cations at 2.00 Å, -1.27 e", "7 O on 3 cations at 2.17 Å, -1.32 e", "4 O on 4 cations at 2.17 Å, -1.33 e"]}, "cell_A": [[7.108, 0.0, 0.0], [7.075, 12.638, 0.0], [0.0, 0.0, 28.2]], "fractional_positions": {"F": "0.2538 0.6298 0.7522; 0.2595 0.1268 0.7510; 0.7343 0.9851 0.7437; 0.3923 0.3808 0.2569; 0.4325 0.8626 0.2551; 0.8805 0.7498 0.2478", "O": "0.7398 0.4803 0.7411; 0.3127 0.4282 0.7346; 0.3112 0.9309 0.7341; 0.8052 0.1603 0.7320; 0.7979 0.6658 0.7312; 0.1371 0.8214 0.7195; 0.1477 0.3149 0.7178; 0.6746 0.8448 0.6914; 0.6735 0.3388 0.6902; 0.5142 0.1294 0.6775; 0.5002 0.6357 0.6768; 0.1365 0.5858 0.6765; 0.1369 0.0845 0.6761; 0.9297 0.9711 0.6489; 0.9304 0.4713 0.6487; 0.3979 0.8260 0.6391; 0.3996 0.3219 0.6386; 0.9933 0.2671 0.6340; 0.9931 0.7685 0.6339; 0.4793 0.4932 0.6293; 0.4754 0.9938 0.6277; 0.8030 0.6669 0.6136; 0.8062 0.1650 0.6124; 0.3345 0.6802 0.5855; 0.3341 0.1790 0.5855; 0.8006 0.4240 0.5744; 0.8017 0.9245 0.5737; 0.1721 0.4734 0.5720; 0.1726 0.9728 0.5712; 0.5815 0.3117 0.5447; 0.5803 0.8120 0.5442; 0.0459 0.6730 0.5358; 0.0471 0.1728 0.5345; 0.6604 0.6081 0.5320; 0.6579 0.1082 0.5311; 0.1366 0.3360 0.5242; 0.1385 0.8357 0.5232; 0.4604 0.5089 0.5136; 0.4610 0.0088 0.5113; 0.9979 0.0231 0.4807; 0.9948 0.5222 0.4804; 0.4577 0.2643 0.4700; 0.4620 0.7628 0.4679; 0.8108 0.8206 0.4674; 0.8080 0.3209 0.4672; 0.2278 0.6529 0.4425; 0.2346 0.1562 0.4402; 0.6813 0.5256 0.4372; 0.6899 0.0259 0.4345; 0.3267 0.4515 0.4294; 0.3321 0.9507 0.4278; 0.7979 0.6788 0.4187; 0.7943 0.1795 0.4187; 0.0971 0.3555 0.4175; 0.0983 0.8574 0.4167; 0.6534 0.8755 0.3743; 0.6372 0.3633 0.3721; 0.4221 0.6759 0.3651; 0.1130 0.6087 0.3647; 0.1148 0.1115 0.3645; 0.4596 0.1744 0.3599; 0.7954 0.5053 0.3501; 0.2432 0.3989 0.3456; 0.2618 0.8986 0.3438; 0.8375 0.0135 0.3433; 0.9900 0.7947 0.3253; 0.9836 0.2950 0.3249; 0.6763 0.7283 0.3230; 0.4471 0.0263 0.3119; 0.4377 0.5285 0.3105; 0.7530 0.2135 0.2900; 0.9845 0.5504 0.2763; 0.3178 0.7112 0.2692; 0.3036 0.2112 0.2673; 0.0664 0.0309 0.2647; 0.7920 0.9527 0.2620; 0.7975 0.4365 0.2601", "Hf": "0.9835 0.4959 0.7151; 0.9955 0.9977 0.7131; 0.4756 0.5051 0.7062; 0.4731 0.2706 0.7058; 0.9922 0.7311 0.7058; 0.9885 0.2341 0.7058; 0.4734 0.7701 0.7057; 0.4633 0.0071 0.7018; 0.6661 0.3338 0.6088; 0.6686 0.8324 0.6080; 0.6534 0.5778 0.6070; 0.6540 0.0778 0.6059; 0.1472 0.6046 0.6024; 0.1436 0.1047 0.6005; 0.1329 0.3496 0.5984; 0.1351 0.8486 0.5975; 0.3297 0.1727 0.5054; 0.3318 0.6727 0.5051; 0.3160 0.4199 0.5020; 0.3197 0.9168 0.4999; 0.8052 0.4476 0.4991; 0.8068 0.9476 0.4975; 0.7913 0.1898 0.4939; 0.7933 0.6897 0.4939; 0.9890 0.5141 0.4011; 0.9991 0.0123 0.4010; 0.9652 0.2639 0.3997; 0.9763 0.7626 0.3996; 0.4449 0.2953 0.3977; 0.4689 0.7922 0.3922; 0.4549 0.5369 0.3907; 0.4568 0.0383 0.3900; 0.6553 0.3711 0.2979; 0.6342 0.6102 0.2978; 0.6639 0.8672 0.2977; 0.1213 0.6437 0.2944; 0.1258 0.1373 0.2941; 0.6374 0.1057 0.2928; 0.1088 0.3836 0.2872; 0.1233 0.8847 0.2859"}}, "notes_on_the_results": {"doubts": ["By formal charges, the crystal's polarisation and any moved ions leave over 11 μC/cm² on each face. So its energy and stress include those of the field and the changed polarisation throughout it, and aren't its faces' own."]}, "run_times": ["a crystal's r²SCAN+rVV10 relaxation in VASP, with steps from PET-MAD (12 atoms): 430 s on 8 vCPUs (AMD EPYC).", "a search of the faces with the learned potential PET-MAD, 5 runs (60 to 123 atoms): 342 to 1,267 s each on 16 vCPUs (AMD EPYC, Intel Xeon).", "a film's r²SCAN+rVV10 relaxation in VASP, with steps from PET-MAD, 4 runs (123 atoms): 987 to 1,970 s each on 32 vCPUs (AMD EPYC, Intel Xeon).", "relaxations with the learned potential PET-MAD, 3 runs (60 to 123 atoms): 37 to 81 s each on 8 vCPUs (AMD EPYC, Intel Xeon).", "a film's single points in VASP, in r²SCAN+rVV10, r²SCAN, PBEsol and the LDA, with Bader's charges by critic2 (123 atoms): 2,990 s on 32 vCPUs (Intel Xeon).", "a film's one-shot HSE06 single point in VASP, after one in r²SCAN+rVV10 (123 atoms): 2,441 s on 32 vCPUs (Intel Xeon).", "a crystal's single points in VASP, in r²SCAN+rVV10, r²SCAN, PBEsol and the LDA, with Bader's charges by critic2, 3 runs (12 to 24 atoms): 207 to 483 s each on 8 vCPUs (AMD EPYC).", "a crystal's one-shot HSE06 single point in VASP, after one in r²SCAN+rVV10 (24 atoms): 348 s on 16 vCPUs (AMD EPYC).", "a crystal's one-shot HSE06 single point in VASP, after one in r²SCAN+rVV10, 3 runs (12 atoms): 124 to 188 s each on 8 vCPUs (AMD EPYC).", "a crystal's r²SCAN+rVV10 relaxation in VASP, with steps from PET-MAD (12 atoms): 473 s on 16 vCPUs (AMD EPYC).", "a crystal's single points in VASP, in r²SCAN+rVV10, r²SCAN, PBEsol and the LDA, with Bader's charges by critic2 (12 atoms): 176 s on 16 vCPUs (AMD EPYC).", "a film's r²SCAN+rVV10 relaxation in VASP, with steps from PET-MAD, 3 runs (60 atoms): 754 to 815 s each on 16 vCPUs (AMD EPYC).", "a film's single points in VASP, in r²SCAN+rVV10, r²SCAN, PBEsol and the LDA, with Bader's charges by critic2 (60 atoms): 958 s on 16 vCPUs (Intel Xeon).", "a film's one-shot HSE06 single point in VASP, after one in r²SCAN+rVV10 (60 atoms): 1,053 s on 16 vCPUs (AMD EPYC).", "a molecule's r²SCAN+rVV10 relaxation in VASP, and its single points in the other functionals, 2 runs (2 to 3 atoms): 457 to 496 s each on 16 vCPUs (AMD EPYC)."]}